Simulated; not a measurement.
{"material": "amorphous Hf₅₆Al₄₄ oxide", "nominal_atomic_percent": {"Al": 15.83, "Hf": 20.14, "O": 64.03}, "how_its_cells_were_made": "The learned potential PET-MAD-S 1.6 cooled 6 melts of about 101 atoms (starting temperature 4000 to 4400 K) at 89 to 97 K/ps, with its pressure corrected to DFT's, to 45% of their starting temperature, and then to 300 K in a few ps. VASP, in r²SCAN+rVV10 without spin, then relaxed each glass's atoms and volume at 0 K. Springs kept the hot anions from pairing. So fast a quench leaves more disorder than a real glass has, and the composition may really crystallise or unmix.", "cell": "Number 4 of 6. One cell's values scatter about the glass's.", "atoms_in_the_cell": {"Al": 16, "Hf": 20, "O": 64}, "structure": {"method": "A learned potential's quench, last relaxed in r²SCAN+rVV10 by our DFT code.", "cubic_cell_side_angstrom": 10.441, "positions_angstrom": {"Al": [[5.42, 5.93, 7.55], [8.81, 5.84, 7.0], [7.47, 2.9, 7.03], [6.15, 1.8, 9.8], [1.8, 9.37, 0.69], [5.45, 0.95, 3.53], [3.51, 1.36, 1.22], [10.08, 6.46, 9.83], [7.07, 7.47, 5.19], [4.14, 8.53, 2.27], [2.63, 8.74, 8.47], [1.46, 5.84, 6.93], [0.16, 3.3, 6.63], [10.28, 7.87, 5.59], [6.75, 4.49, 4.47], [7.1, 9.48, 3.31]], "Hf": [[7.15, 4.57, 9.81], [0.11, 1.26, 9.12], [5.18, 0.31, 7.01], [4.2, 3.21, 5.55], [1.15, 2.46, 3.41], [3.11, 5.6, 3.46], [5.67, 8.81, 9.63], [9.64, 5.0, 3.98], [1.69, 0.22, 6.26], [5.17, 3.81, 1.59], [3.49, 7.76, 5.69], [7.6, 6.94, 1.55], [3.42, 3.1, 8.57], [0.56, 7.09, 2.1], [1.14, 3.71, 0.34], [10.39, 9.85, 3.63], [8.84, 9.71, 0.21], [8.24, 9.86, 6.86], [3.52, 6.28, 0.02], [8.46, 2.22, 2.11]], "O": [[1.15, 9.05, 2.29], [5.15, 4.7, 9.98], [2.61, 4.67, 9.58], [9.96, 9.8, 5.68], [1.55, 4.13, 7.25], [8.58, 7.68, 6.46], [6.45, 9.29, 7.72], [7.35, 1.17, 6.67], [2.79, 3.5, 4.15], [0.1, 3.4, 4.87], [4.35, 4.48, 7.23], [4.79, 6.99, 8.86], [5.13, 1.83, 8.23], [5.01, 7.76, 0.91], [6.54, 5.32, 1.47], [7.84, 5.77, 5.08], [4.11, 9.74, 8.68], [2.71, 5.89, 5.45], [8.58, 9.39, 2.26], [4.43, 2.32, 0.05], [10.26, 3.51, 2.13], [8.95, 3.95, 6.88], [3.44, 4.77, 1.57], [6.87, 2.87, 0.78], [2.72, 7.12, 1.87], [5.3, 9.71, 3.0], [5.51, 6.99, 6.09], [6.93, 7.6, 3.34], [1.58, 0.66, 4.25], [6.32, 3.57, 5.87], [9.98, 7.83, 3.87], [10.15, 3.21, 9.6], [9.09, 10.17, 8.64], [6.48, 0.14, 10.25], [1.53, 8.55, 5.44], [1.11, 5.53, 3.3], [2.49, 7.24, 7.52], [7.14, 5.57, 7.94], [0.51, 10.35, 0.12], [3.06, 1.94, 6.73], [9.18, 6.08, 2.35], [5.01, 1.37, 5.15], [3.62, 9.73, 6.16], [2.03, 2.24, 1.59], [2.36, 8.07, 10.05], [7.12, 9.32, 5.1], [8.56, 5.78, 10.32], [9.85, 1.24, 3.18], [3.34, 10.04, 1.28], [5.12, 4.54, 3.75], [0.82, 5.74, 0.49], [4.01, 7.52, 3.8], [0.24, 1.61, 7.07], [7.16, 0.97, 3.14], [10.27, 6.26, 8.13], [10.03, 7.94, 0.4], [7.97, 3.76, 3.46], [1.42, 9.93, 8.07], [10.41, 6.04, 5.77], [8.96, 1.28, 0.42], [4.58, 2.01, 2.5], [1.97, 2.06, 9.47], [7.3, 2.85, 8.79], [7.47, 8.18, 10.35]]}}, "density": {"method": "The volume that VASP's r²SCAN+rVV10 gave after the learned potential's quench.", "known_error": "It was 4% from the measured density (root mean square) in 45 oxide glasses and dense films.", "g_per_cm3": 7.33}, "thermal_conductivity": {"method": "Calculated by the harmonic theory of Allen and Feldman, in r²SCAN+rVV10 without spin, by our plane-wave PAW DFT code. That relaxed the cell's atoms again at its volume, to 0.003 eV/Å, and found its force constants by perturbation theory, at 500 eV and Γ. They were interpolated to 4×4×4 wavevectors, with the long-ranged forces of the Born charges. A mode's diffusivity sums its couplings to the others by the heat flux, and we gave that sum's delta function a Gaussian's standard deviation of 1.3 meV, which is four spacings of the lower half of the modes. The modes have Bose–Einstein statistics, and the structure is frozen at every temperature. Anharmonicity, the long free paths of sound waves, any electrons' heat and a film's interfaces are left out.", "known_error": "It usually reads low, and it failed its check on films. For about 55 bulk oxide glasses at room temperature, it gave a median 0.8 of the measured value, and 0.65 to 1.1 for eight in ten. About a quarter of those were measured as diffusivities, which we multiplied by our own heat capacities. For 19 oxide and nitride films the median was 0.8 too, but that range was 0.5 to 1.6, and it predicted the changes between one laboratory's films no better than assuming none. In–Zn and In–Ga–Zn oxides read 0.45 to 0.75, and no oxide of Hf or Zr could be checked. Other temperatures are nearly unchecked, and the cold values can be much lower still, as Si₃N₄'s was at 100 K.", "at_300_k_w_per_m_k": 0.911, "along_x_y_and_z_at_300_k_w_per_m_k": [0.901, 0.969, 0.863], "by_temperature_w_per_m_k": {"100 K": 0.378, "150 K": 0.567, "200 K": 0.717, "250 K": 0.829, "300 K": 0.911, "400 K": 1.02, "500 K": 1.08, "600 K": 1.11}}, "dielectric_response": {"method": "Perturbation theory in r²SCAN+rVV10 by our DFT code, on a shifted 2×2×2 mesh, with the ions' part from the harmonic modes at Γ. One soft mode can dominate that part in a cell.", "known_error": "These weren't themselves checked against measurements. In 356 oxide cells both constants were a median 2% above those of a method in VASP, whose static constant erred by about 25% against measured oxides. That one was 1.6 to 1.8 times too high for five of nine films with much La or Zr, and only 0.4 to 0.6 of the four highest measured constants, those of Nb₂O₅, SrTa₂O₆, LaLuO₃ and a bismuth borate.", "electronic_dielectric_constant": 3.85, "static_dielectric_constant": 16.5, "mean_born_charges_e": {"Al": 2.98, "Hf": 4.88, "O": -2.27}}, "run_times": ["r²SCAN+rVV10 relaxation, perturbation theory with a field and Allen–Feldman sums in our DFT code (100 atoms): 646 s on 16 vCPUs (AMD EPYC)."]}